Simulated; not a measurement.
{"formula": "Cs2SnI6", "space_group": "Fm-3m", "property": "relaxed structure and ground state", "method": {"name": "LDA", "program": "dft", "in_general": "The crystal is relaxed with density functional theory in a plane-wave PAW code, using LDA, the local density approximation, with spin. DFT starts from a learned potential's guess (PET-MAD or PET-OMat) where that lies near the starting structure, and from the starting structure too where the guess goes far. A few collinear magnetic orders are tried wherever a moment survives, and the relaxation keeps the starting symmetry unless such an order lowers it. All this is at 0 K, for perfectly ordered crystals, without zero-point energy, spin–orbit coupling, a Hubbard U or long-range dispersion forces.", "caveats": ["Its PAW files were made for PBE, and in tests two programs' LDA formation energies typically differed by 0.01 eV per atom, and by 0.02 in oxides."]}, "values": {"volume_Å3_per_atom": 39.9, "density_g_per_cm3": 5.3, "formation_energy_eV_per_atom": -0.92, "band_gap_eV": 0.0, "magnetic_order": "none"}, "structure": {"cell": {"a": 11.283}, "sites": [["Cs", "8c", 0.25, 0.25, 0.25], ["Sn", "4a", 0, 0, 0], ["I", "24e", 0.2523, 0, 0]], "relaxed_in": "LDA", "starting_structure": "a measured one from the Crystallography Open Database", "before_relaxation": {"space_group": "Fm-3m", "cell": {"a": 11.628}, "sites": [["Cs", "8c", 0.25, 0.25, 0.25], ["Sn", "4a", 0, 0, 0], ["I", "24e", 0.2454, 0, 0]]}}, "measured": ["Measured at an unlisted temperature: a = 11.628 Å (Stoumpos et al., Inorganic Chemistry, 2013; COD 4335642). The relaxed volume is 8.6% smaller. In the measured cell, the relaxed fractional coordinates put every atom within 0.08 Å of its measured place."], "notes_on_the_results": {"notes": ["Relaxed Cs₂SnI₆: space group Fm-3m, 9 atoms in the primitive cell, 39.90 Å³ per atom, 5.30 g/cm³", "Neighbours: Cs has 12 I at 3.99 Å [CsI₁₂ cuboctahedron]. Sn has 6 I at 2.85 Å [SnI₆ octahedron]. I has 1 Sn at 2.85 Å and 4 Cs at 3.99 Å.", "Formation energy: −0.920 eV per atom, from bcc Cs (space group Im-3m), white Sn (space group I4_1/amd; LDA puts this form 18 meV per atom lower than grey Sn) and solid I₂ (space group Cmce).", "Magnetism: no moments survive from a start with parallel spins.", "Band gap (LDA): none, as the valence and conduction bands overlap, by at least 0.04 eV. The density of states at the Fermi level, averaged over about 0.1 eV, is 0.12 per eV per atom."]}, "run_times": {"this_calculation": ["LDA single point, 3 runs (9 atoms): from 4 s (4×4×4 k-mesh, light settings) to 8 s (4×4×4 k-mesh, spin-polarised, light settings) on 4 vCPUs, summing to 19 s.", "LDA relaxation, 2 runs (9 atoms): 12 s (7×7×7 k-mesh, 2 steps) and 16 s (5×5×5 k-mesh, 6 steps) on 4 vCPUs (Intel Xeon).", "LDA single point with band energies, 4 runs (9 atoms, 5×5×5 k-mesh): from 7 s (bands at 21 k-points) to 13 s (bands at 97 k-points) on 4 vCPUs, summing to 36 s.", "Together these used 5.5 vCPU-minutes."]}}